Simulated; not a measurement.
{"formula": "FeCr2Se4", "space_group": "C2/m", "property": "lattice thermal conductivity", "of": {"temperature_K": 300}, "method": {"name": "harmonic phonons by finite displacements in r²SCAN", "program": "The DFT code for the forces and phonopy 4.13 for the interpolation, with our own scripts for the force constants and sums"}, "notes": ["Wavevectors q are in the reciprocal axes of the conventional cell.", "The remaining notes are on the crystal's structure and ground state.", "r²SCAN's large moments can open a gap in a chalcogenide or pnictide of Fe, Co or Ni that is really a metal, as FeSe is, though a real gap may also be over twice as wide.", "r²SCAN can choose the wrong magnetic order, or give one to a crystal that really has none."], "caution": "Some of these results are doubtful; see the notes after them.", "structure": {"cell": {"a": 13.468, "b": 3.65, "c": 6.29, "beta": 118.41}, "sites": [["Fe", "2a", 0, 0, 0], ["Cr", "4i", 0.2563, 0, 0.2374], ["Se", "4i", 0.1228, 0, 0.7909], ["Se", "4i", 0.3643, 0, 0.7028]], "relaxed_in": "r²SCAN", "starting_structure": "a calculated one from the Materials Project"}, "values": {"conductivity_W_per_m_K": null}, "ground_state": {"method": "r²SCAN", "program": "dft", "energy_above_hull_meV_per_atom": 23, "magnetic_order": "antiferromagnetic"}, "notes_on_the_results": {"notes": ["No conductivity was calculated, since the Boltzmann equation needs every phonon to be real.", "Harmonic force constants are symmetric, but those from this crystal's frozen waves depart from that by up to 1.6 eV/Å², where under 0.01 is usual. So the waves' forces are unsound, perhaps because the electrons didn't keep one state as the atoms moved, and they don't show whether the crystal would distort. None of the spectrum's numbers counts as a value.", "There are imaginary modes at 6 of the 6 wavevectors that were calculated. The lowest calculated mode is 236i cm⁻¹ at q = (1/2, 1/2, 0). It has 60% of its kinetic energy on Cr and 40% on Se. Cr moves furthest.", "In a magnet with a gap, an imaginary mode of over half the spectrum's highest frequency may mean that the electrons' calculated state is itself unstable, or nearly so, to another order of charges or orbitals. Its size may then be far off, and it needn't show that the real crystal distorts.", "The remaining notes are on the crystal's structure and ground state.", "Against the structure on which the magnetic orders were first compared, the lowest one's relaxation strains the crystal by up to 2.0% and shifts atoms by up to 0.06 Å."], "on_the_method": {"known_error": "This calculation's forces are unsound, so the errors that the method had in our tests don't apply to it."}}, "run_times": {"this_property": ["r²SCAN single point, 65 runs (spin-polarised): from 1.9 min (14 atoms, 192 k-points) to 10 min (28 atoms, 96 k-points) on 16 vCPUs (AMD EPYC), summing to 4.8 h.", "PBEsol+U single point, 4 runs (14 atoms, spin-polarised): from 8 s (20 k-points, light settings) to 19 s (40 k-points) on 4 vCPUs (AMD EPYC), summing to 57 s.", "PBEsol+U single point (14 atoms, 160 k-points, spin-polarised): 21 s on 16 vCPUs (AMD EPYC).", "PBEsol+U search for the lowest filling of the orbitals, 2 runs (14 atoms, spin-polarised, light settings): 13 s (12 k-points) and 2.3 min (15 k-points) on 4 vCPUs (AMD EPYC).", "PBEsol+U relaxation, 3 runs (14 atoms, spin-polarised): from 28 s (100 k-points, 6 steps) to 64 s (80 k-points, 3 steps) on 16 vCPUs (AMD EPYC), summing to 2.0 min.", "PBEsol+U single point with band energies, 3 runs (14 atoms, 160 k-points, spin-polarised): from 23 s (bands at 30 k-points) to 55 s (bands at 272 k-points) on 16 vCPUs (AMD EPYC), summing to 1.8 min.", "PBEsol+U DFPT permittivity and Born charges with their ground state (14 atoms, 160 k-points, spin-polarised): 20 min on 32 vCPUs (Intel Xeon).", "phonopy, phonon spectrum and thermal properties from given force constants (7 atoms): 2 s on 4 vCPUs (Intel Xeon).", "phonopy, phonon density of states from given force constants (7 atoms): 2 s on 4 vCPUs (Intel Xeon).", "Together these used 88 vCPU-hours."]}}